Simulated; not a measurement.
{"material": "amorphous SiO₂/largely crystalline HfO₂ with an oxide layer of 50% Al and 50% Ge", "family": "dipole layers between amorphous silica and largely crystalline hafnia", "design": {"dopant": "Ge", "codopant": "Al", "share": 50}, "added_cations_1e14_per_cm2": {"Al": 3.63, "Ge": 3.63}, "method": "Learned potentials made this structure. NEP89 quenched the two films, and PET-MAD relaxed them, and then, with every mass set to 25 u, melted the middle of the stack at 5000 K, held it at 3200 K for 4.5 ps, cooled it to 1400 K in 9 ps and then to 100 K, and relaxed it. r²SCAN at 500 eV (PAW, Γ point, dipole correction) then relaxed it for up to 12 steps, towards 0.12 eV/Å. Atoms tagged 0 stayed where the potentials put them, and those tagged 2 moved as one body. The undoped stacks' and crystalline oxides' values were calculated beforehand in the DFT code, with the same PAW files. A threshold shift is the vacuum step of a blank, which is the same stack with a layer of HfO₂, less this stack's.", "check_against_measurements": "This method missed its check: for six elements, differences between mean shifts were 0.32 V off, where 0.25 was allowed and predicting no change gives 0.44. That supports a large change's direction, and not its size. The other quantities are unchecked. Measured with Al alone, in other stacks: +40 mV for each 10¹⁴/cm² (Suarez-Segovia et al., IEEE Electron Device Letters), and +0.12 V for 0.56 nm of its oxide (Zheng et al., IEEE Transactions on Electron Devices, 2022). No measured shift was compared for Ge.", "limits": "There is no silicon channel, gate metal or fixed charge, and the layer was put at the interface by hand. The potentials have no explicit long-range electrostatics. PET-MAD's energies favour large dipoles more than r²SCAN's do, so it probably exaggerates differences between layers. The slab's free faces can set its gap. The melt's height is fixed by an assumed volume for each oxide, which the added thickness mostly repeats.", "note": "This is one small glass. Its step scatters from glass to glass by 0.6 to 1.2 V, depending on the layer, so only the mean of many is a prediction. A state's shares are as the DFT code divides it among the atoms, and another division would give other shares.", "zero_of_the_shifts": "The blank only adds HfO₂ to HfO₂, which should shift nothing, yet its vacuum step lies 0.26 ± 0.05 V from that of the stack with no layer, for an unknown cause. So the zero of these shifts is unsure by about that much, and those from the blank were mostly more negative than the measured ones.", "threshold_shift_of_all_cells_V": {"mean": 0.237, "standard_error": 0.084, "cells": 124, "mean_from_the_stack_with_no_layer": 0.502}, "r2SCAN": {"vacuum_step_hafnia_less_silica_eV": -0.928, "slab_gap_eV": 4.382, "highest_filled_state_shares": {"O": 0.95, "Si": 0.0, "Hf": 0.02, "Ge": 0.02, "Al": 0.01}, "lowest_empty_state_shares": {"O": 0.59, "Si": 0.04, "Hf": 0.2, "Ge": 0.14, "Al": 0.03}, "threshold_shift_V": -1.071, "largest_force_left_eV_per_angstrom": 0.113, "dopants": {"Al": {"effective_coordination_number": 4.35, "oxygen_bond_angstrom": 1.791, "share_of_its_oxygens_on_Si": 0.12, "share_of_its_oxygens_on_Hf": 0.76}, "Ge": {"effective_coordination_number": 3.89, "oxygen_bond_angstrom": 1.754, "share_of_its_oxygens_on_Si": 0.13, "share_of_its_oxygens_on_Hf": 0.67}}, "Si_O_Si_bridges": 46, "oxygens_on_one_Si": 4, "O_O_bonds": 0}, "HSE06_on_that_structure": {"vacuum_step_hafnia_less_silica_eV": -1.025, "slab_gap_eV": 5.502}, "structure_from_the_learned_potentials": {"cell_angstrom": [10.5, 10.5, 29.0], "elements": "O O O O Si O O Si O O O Si O O Si O O Si O O O O O O O O O O Si O Si O Si O O Si O Si O O O O Si O Si O O Si O O Si Si Si O O Si O O O O O Si Si O Si Si O Si Si Si O O O O O O O O O O O Hf Hf O Hf Hf O O O O O O O O O O O O O Hf O Hf O Hf O O O Hf O O O O Hf O O O O O Hf O Hf O Hf Hf Hf Hf Hf Hf Hf Hf O O O Hf Hf O O Hf O O O Hf O Hf O O O O Ge O O O O O Ge Ge O O Al Ge Al Al O O Al O", "tags": "1011110101001111001100110100100110001000100101010101011100000001010010011121111122212121112221212222221212111222111122121121111121221222222211121111111111111111111111", "positions_angstrom": [[0.975, 1.997, 9.881], [8.316, 8.392, 5.514], [4.84, 3.977, 11.791], [1.386, 0.263, 12.245], [1.469, 1.811, 12.686], [8.716, 4.731, 12.459], [6.318, 6.711, 5.335], [4.157, 2.518, 11.753], [1.421, 1.264, 5.589], [6.668, 0.487, 10.255], [6.534, 1.057, 6.014], [5.37, 5.598, 6.027], [4.616, 9.355, 10.396], [4.395, 5.045, 9.558], [8.735, 8.649, 11.531], [0.036, 2.562, 12.27], [9.181, 1.003, 5.655], [1.27, 0.757, 8.886], [7.516, 6.93, 16.771], [9.095, 1.139, 10.648], [0.269, 9.429, 5.79], [5.67, 9.144, 5.822], [8.168, 7.318, 12.225], [3.306, 7.422, 9.218], [2.613, 5.385, 7.63], [6.713, 5.514, 10.921], [7.86, 4.992, 8.191], [8.038, 2.604, 7.372], [5.126, 5.355, 10.967], [3.978, 0.631, 5.79], [2.709, 4.539, 6.246], [9.149, 6.098, 10.195], [3.748, 8.01, 10.676], [3.137, 3.019, 6.543], [5.168, 0.045, 8.087], [8.206, 8.943, 8.414], [1.307, 9.908, 9.754], [0.126, 0.5, 6.173], [1.202, 4.577, 5.654], [2.591, 0.856, 7.959], [1.9, 1.881, 14.23], [9.595, 8.329, 7.836], [6.825, 8.054, 6.097], [4.52, 6.801, 11.461], [2.78, 1.459, 6.458], [4.416, 1.518, 10.487], [8.992, 4.563, 5.852], [8.182, 5.868, 11.505], [10.44, 6.802, 5.861], [7.314, 1.866, 12.496], [10.389, 5.257, 6.334], [1.228, 9.448, 11.312], [3.793, 6.082, 8.471], [10.345, 8.706, 11.628], [9.429, 3.608, 9.912], [7.73, 0.744, 11.439], [3.939, 5.173, 5.358], [8.042, 10.459, 7.849], [7.034, 8.044, 7.726], [0.086, 0.824, 7.785], [4.993, 6.322, 7.428], [9.786, 8.22, 6.22], [7.77, 4.099, 6.842], [8.233, 8.789, 9.994], [9.235, 4.966, 9.061], [5.172, 0.23, 9.735], [6.305, 4.276, 6.183], [5.329, 0.082, 6.464], [10.103, 2.381, 10.648], [7.97, 1.132, 6.737], [10.423, 5.112, 7.969], [2.454, 8.426, 11.55], [1.479, 4.824, 17.377], [7.745, 9.177, 19.022], [5.782, 7.04, 23.61], [9.904, 7.102, 20.075], [4.927, 3.544, 20.066], [4.133, 1.952, 18.167], [4.475, 7.179, 20.001], [2.574, 2.667, 11.882], [8.545, 1.788, 21.848], [1.825, 8.785, 23.237], [4.411, 0.037, 22.138], [1.839, 6.926, 19.409], [9.659, 3.539, 22.137], [0.256, 5.563, 16.002], [5.823, 5.283, 21.654], [9.75, 5.725, 17.934], [9.792, 2.07, 15.176], [6.999, 6.836, 19.556], [8.224, 7.035, 23.663], [2.973, 0.036, 23.661], [3.296, 5.287, 21.849], [9.975, 3.53, 20.004], [0.532, 7.038, 23.609], [5.011, 7.752, 17.721], [5.782, 3.536, 23.612], [0.575, 8.785, 21.652], [2.973, 3.536, 23.665], [1.824, 5.286, 23.237], [8.224, 0.036, 23.661], [7.077, 8.785, 23.238], [5.449, 10.286, 17.782], [1.825, 1.784, 23.237], [3.93, 5.42, 18.201], [0.573, 5.287, 21.651], [9.893, 10.496, 19.993], [0.902, 8.824, 19.598], [6.088, 9.008, 15.344], [3.296, 1.788, 21.848], [8.547, 8.786, 21.848], [8.544, 5.287, 21.847], [8.634, 7.336, 18.488], [6.518, 4.4, 17.924], [8.864, 5.004, 15.521], [1.903, 0.129, 19.28], [8.224, 3.538, 23.664], [5.823, 1.778, 21.655], [5.61, 5.337, 19.435], [0.572, 1.777, 21.653], [9.319, 3.668, 14.015], [4.711, 10.411, 20.056], [7.076, 1.784, 23.239], [5.864, 8.751, 19.457], [3.261, 0.22, 17.634], [0.597, 5.182, 19.398], [0.684, 1.874, 19.526], [6.949, 4.874, 16.07], [4.41, 3.538, 22.141], [3.091, 3.645, 17.645], [2.973, 7.036, 23.662], [5.824, 8.784, 21.654], [1.964, 3.476, 19.439], [9.661, 0.037, 22.136], [7.076, 5.286, 23.239], [3.296, 8.786, 21.848], [0.533, 3.538, 23.607], [4.411, 7.038, 22.138], [5.783, 0.037, 23.61], [0.532, 0.037, 23.609], [7.436, 1.433, 19.106], [5.627, 1.684, 19.529], [5.51, 6.082, 15.382], [9.661, 7.037, 22.136], [8.051, 9.902, 12.287], [0.849, 7.342, 15.61], [2.506, 8.643, 17.705], [0.552, 4.492, 14.392], [6.525, 10.426, 16.33], [1.791, 1.914, 17.198], [4.632, 1.941, 13.294], [7.104, 3.566, 14.551], [10.263, 8.639, 17.951], [6.073, 1.249, 15.345], [5.929, 7.537, 16.212], [3.549, 1.869, 14.875], [8.165, 10.43, 16.811], [0.896, 10.254, 15.992], [0.977, 8.679, 16.632], [0.268, 1.315, 16.361], [8.623, 0.258, 18.546], [3.378, 7.123, 18.49], [9.943, 1.422, 17.941], [3.598, 0.351, 15.694], [6.377, 2.135, 13.92], [3.835, 3.33, 15.745]]}, "structure_after_r2SCAN": {"cell_angstrom": [10.5, 10.5, 29.0], "elements": "O O O O Si O O Si O O O Si O O Si O O Si O O O O O O O O O O Si O Si O Si O O Si O Si O O O O Si O Si O O Si O O Si Si Si O O Si O O O O O Si Si O Si Si O Si Si Si O O O O O O O O O O O Hf Hf O Hf Hf O O O O O O O O O O O O O Hf O Hf O Hf O O O Hf O O O O Hf O O O O O Hf O Hf O Hf Hf Hf Hf Hf Hf Hf Hf O O O Hf Hf O O Hf O O O Hf O Hf O O O O Ge O O O O O Ge Ge O O Al Ge Al Al O O Al O", "tags": "1011110101001111001100110100100110001000100101010101011100000001010010011121111122212121112221212222221212111222111122121121111121221222222211121111111111111111111111", "positions_angstrom": [[0.97, 2.007, 9.86], [8.316, 8.392, 5.514], [4.862, 3.982, 11.764], [1.408, 0.302, 12.209], [1.458, 1.859, 12.635], [8.688, 4.706, 12.424], [6.318, 6.711, 5.335], [4.142, 2.541, 11.715], [1.421, 1.264, 5.589], [6.66, 0.489, 10.243], [6.534, 1.057, 6.014], [5.37, 5.598, 6.027], [4.615, 9.359, 10.398], [4.398, 5.049, 9.554], [8.737, 8.655, 11.532], [0.019, 2.575, 12.219], [9.181, 1.003, 5.655], [1.27, 0.757, 8.886], [7.369, 6.905, 16.694], [9.092, 1.122, 10.627], [0.269, 9.429, 5.79], [5.67, 9.144, 5.822], [8.198, 7.314, 12.228], [3.312, 7.426, 9.215], [2.613, 5.385, 7.63], [6.714, 5.558, 10.894], [7.86, 4.992, 8.191], [8.038, 2.604, 7.372], [5.132, 5.37, 10.958], [3.978, 0.631, 5.79], [2.709, 4.539, 6.246], [9.168, 6.094, 10.194], [3.742, 8.016, 10.676], [3.137, 3.019, 6.543], [5.168, 0.045, 8.087], [8.206, 8.943, 8.414], [1.313, 9.907, 9.745], [0.126, 0.5, 6.173], [1.202, 4.577, 5.654], [2.591, 0.856, 7.959], [1.856, 1.949, 14.179], [9.595, 8.329, 7.836], [6.825, 8.054, 6.097], [4.509, 6.804, 11.459], [2.78, 1.459, 6.458], [4.4, 1.523, 10.462], [8.992, 4.563, 5.852], [8.185, 5.872, 11.494], [10.44, 6.802, 5.861], [7.307, 1.859, 12.479], [10.389, 5.257, 6.334], [1.234, 9.468, 11.309], [3.793, 6.082, 8.471], [10.343, 8.745, 11.631], [9.399, 3.59, 9.881], [7.726, 0.739, 11.422], [3.939, 5.173, 5.358], [8.042, 10.459, 7.849], [7.034, 8.044, 7.726], [0.086, 0.824, 7.785], [4.993, 6.322, 7.428], [9.786, 8.22, 6.22], [7.77, 4.099, 6.842], [8.232, 8.778, 9.993], [9.235, 4.966, 9.061], [5.164, 0.231, 9.731], [6.305, 4.276, 6.183], [5.329, 0.082, 6.464], [10.086, 2.374, 10.616], [7.97, 1.132, 6.737], [10.423, 5.112, 7.969], [2.452, 8.438, 11.55], [1.366, 4.822, 17.351], [7.592, 9.131, 18.97], [5.638, 6.988, 23.548], [9.752, 7.054, 20.008], [4.748, 3.495, 19.966], [3.91, 1.856, 18.125], [4.333, 7.142, 19.94], [2.561, 2.72, 11.827], [8.401, 1.736, 21.785], [1.681, 8.733, 23.174], [4.267, -0.015, 22.074], [1.701, 6.896, 19.371], [9.514, 3.486, 22.074], [0.126, 5.539, 15.978], [5.679, 5.231, 21.592], [9.606, 5.69, 17.876], [9.68, 1.927, 15.047], [6.858, 6.789, 19.494], [8.08, 6.982, 23.6], [2.828, -0.016, 23.598], [3.152, 5.235, 21.786], [9.814, 3.493, 19.933], [0.387, 6.986, 23.546], [4.872, 7.7, 17.655], [5.638, 3.484, 23.549], [0.43, 8.732, 21.589], [2.829, 3.484, 23.602], [1.68, 5.234, 23.174], [8.079, -0.016, 23.598], [6.933, 8.733, 23.175], [5.278, 10.25, 17.711], [1.681, 1.732, 23.174], [3.791, 5.395, 18.166], [0.429, 5.235, 21.588], [9.722, 10.46, 19.924], [0.754, 8.784, 19.546], [5.928, 8.985, 15.272], [3.151, 1.736, 21.785], [8.403, 8.734, 21.785], [8.4, 5.235, 21.784], [8.474, 7.3, 18.427], [6.359, 4.374, 17.843], [8.745, 4.943, 15.497], [1.725, 0.092, 19.201], [8.079, 3.486, 23.601], [5.679, 1.726, 21.592], [5.476, 5.295, 19.375], [0.428, 1.725, 21.59], [9.212, 3.626, 14.002], [4.579, 10.356, 20.012], [6.931, 1.732, 23.176], [5.708, 8.713, 19.392], [3.007, 0.182, 17.472], [0.443, 5.154, 19.347], [0.515, 1.843, 19.474], [6.804, 4.858, 16.001], [4.266, 3.485, 22.078], [2.968, 3.616, 17.657], [2.829, 6.984, 23.599], [5.679, 8.732, 21.591], [1.803, 3.437, 19.409], [9.517, -0.015, 22.073], [6.932, 5.234, 23.176], [3.151, 8.734, 21.784], [0.388, 3.486, 23.544], [4.266, 6.986, 22.075], [5.639, -0.015, 23.547], [0.388, -0.016, 23.546], [7.261, 1.385, 19.023], [5.449, 1.619, 19.45], [5.365, 6.059, 15.29], [9.517, 6.985, 22.072], [8.033, 9.9, 12.276], [0.652, 7.328, 15.523], [2.371, 8.568, 17.635], [0.444, 4.419, 14.406], [6.381, 10.383, 16.287], [1.623, 1.964, 17.12], [4.589, 1.954, 13.251], [6.997, 3.566, 14.476], [10.121, 8.592, 17.891], [6.029, 1.248, 15.312], [5.772, 7.51, 16.137], [3.501, 1.92, 14.827], [8.029, 10.333, 16.756], [0.962, 10.265, 16.128], [0.836, 8.616, 16.59], [0.135, 1.298, 16.317], [8.456, 0.21, 18.485], [3.237, 7.084, 18.441], [9.778, 1.385, 17.869], [3.542, 0.382, 15.582], [6.326, 2.106, 13.878], [3.772, 3.346, 15.75]]}, "run_times": ["melt and quench of 2 cells with the learned potential PET-MAD, 64 runs (166 atoms): 2,075 to 5,449 s each on 4 vCPUs (AMD EPYC, Intel Xeon).", "r²SCAN relaxation, 128 runs (166 atoms): 101 to 726 s each on 16 vCPUs (AMD EPYC, Intel Xeon).", "HSE06 single point, 4 runs (166 atoms): 355 to 490 s each on 16 vCPUs (AMD EPYC)."]}